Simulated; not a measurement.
{"formula": "CaGa2O4", "space_group": "Pnma", "property": "orbital make-up of the electronic states", "method": {"name": "r²SCAN, with Löwdin's projections of the states", "program": "our DFT code", "known_error": "In our tests on 61 crystals, our DFT code and VASP agreed within 0.05 eV on a centre and 1 point on a share nine times in ten, but another choice of orbitals often changes a share by 10 to 60% of itself, and typically moves a centre by 0.1 eV, or by 0.3 for an early metal's d and 0.7 for a metal's p."}, "notes": ["Our DFT code projects the states on free atoms' orbitals, made orthogonal by Löwdin's method, and our own script averages over energy, so counts and shares are approximate.", "A shell's centre is the mean energy of the middle 80% of its filled states, over all its element's atoms, and its marks are the means around their 10% and 90% points. Its count includes its share of the bonds, so a formally empty shell has one too.", "What a shell has below the lowest energy that is counted, as in the 2s bands of N, O and F, is left out, so its count can be short.", "Energies are from the valence-band top, and states are counted down to −12 eV, or −17 for Ga 4s. A shell may have gaps between its marks, so its centre is a mean and needn't be a level. Weight in a distant band can pull a mark far out, and the centre too.", "The shares of the highest filled and the lowest empty state are means over any states that are degenerate with them. Those within 0.3 eV can differ, since a flatter band nearby can outweigh that state.", "The empty d shell of Ca is projected on for the shares, and not for the counts.", "The d shell of Ca is wide enough to take in part of the neighbours' states, so its weight in the filled states can be too high.", "The remaining notes are on the crystal's structure and ground state.", "A real form can lie above another if it is made at high pressure or temperature. DFT can also misrank two forms, as r²SCAN puts rutile above anatase, and hcp Co above bcc.", "The gap in r²SCAN is typically 20 to 30% too narrow, by our tests."], "caution": "Some of these results are doubtful; see the notes after them.", "values": {"filled_shells": {"Ga 4s": {"electrons_per_atom": 0.5, "centre_eV": -5.32, "lower_mark_eV": -6.1, "upper_mark_eV": -3.5}, "Ga 4p": {"electrons_per_atom": 0.8, "centre_eV": -3.15, "lower_mark_eV": -4.7, "upper_mark_eV": -1.5}, "O 2p": {"electrons_per_atom": 5.0, "centre_eV": -1.97, "lower_mark_eV": -4.9, "upper_mark_eV": -0.3}}, "shares_within_0.3_eV_of_the_valence_band_top_percent": {"O 2p": 95, "Ca 3d": 2, "the rest": 3}, "shares_within_0.3_eV_of_the_conduction_band_bottom_percent": {"Ga 4s": 36, "O 2p": 8, "Ga 4p": 3, "Ca 3d": 1, "the rest": 51}, "shares_of_the_highest_filled_state_percent": {"O 2p": 96, "Ca 3d": 1, "the rest": 3}, "shares_of_the_lowest_empty_state_percent": {"Ga 4s": 37, "O 2p": 5, "Ga 4p": 2, "Ca 3d": 1, "the rest": 56}}, "structure": {"cell": {"a": 9.115, "b": 2.984, "c": 10.565}, "sites": [["Ca", "4c", 0.2426, 0.25, 0.1547], ["Ga", "4c", 0.0645, 0.25, 0.3885], ["Ga", "4c", 0.0821, 0.25, 0.8959], ["O", "4c", 0.0818, 0.25, 0.5721], ["O", "4c", 0.2958, 0.25, 0.8394], ["O", "4c", 0.3824, 0.25, 0.5222], ["O", "4c", 0.4732, 0.25, 0.2836]], "relaxed_in": "r²SCAN", "starting_structure": "a calculated one from the Materials Project"}, "ground_state": {"method": "r²SCAN", "program": "our DFT code", "energy_above_hull_meV_per_atom": 8, "magnetic_order": "none"}, "notes_on_the_results": {"notes": ["The rest of the states lies in shells that aren't named, such as most elements' outer s, or in no orbital, as between the atoms. At the conduction-band bottom it is so large that the named shells are a poor description. Most metals' empty p shells aren't projected on, so their neighbours' counts and shares take in part of that weight.", "The remaining notes are on the crystal's structure and ground state.", "The crystal lies 8 meV per atom above another structure of this formula, a measured one (COD 2002270) in space group Pna2_1."]}, "run_times": {"this_property": ["Our DFT code, r²SCAN single point with density of states, 2 runs (28 atoms, 81 k-points, 684-point k-mesh for the density of states): 33 to 40 s each on 16 vCPUs (AMD EPYC).", "Of these, the runs added for the analysis of the shells (methods run: r²SCAN) used 8.8 vCPU-minutes.", "Of these, the runs added for the analysis of the band edges (methods run: r²SCAN) used 11 vCPU-minutes.", "A calculation may also rest on runs that weren't added for it."]}}